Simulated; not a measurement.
{"film": "amorphous InGaZnO₄ of low density (5.53 g/cm³)", "defect": "an oxygen vacancy", "method": "Plane-wave PAW DFT in VASP 6.6.1, with the potentials In_d, Ga_d_GW, Zn, O and H, at 450 eV, in a periodic amorphous cell of about 72 metal atoms, made self-consistent at the one k-point (¼, ¼, ¼). Each run begins with a rough one in PBEsol, which in a charged cell gives a BRMIX warning, as it starts from neutral atoms. Every run is a single point at a structure that r²SCAN relaxed in our DFT code, in a cell that a learned potential had quenched. A defect's structure is a minimum from a search about one site. It needn't be the lowest there, nor its charge the stable one. The cell has one defect for about 100 O, and a uniform background cancels any charge. Its O are matched to the perfect film's by the least movement, which also names any vacant site, and a distance from the defect is from the nearest of that site and its H. r²SCAN and LAK are meta-GGAs, and HSE06 is a screened hybrid. A quadrupole coupling, as NMR sees it, is C_Q = eQV_zz/h, where V_zz is the largest principal value in size of the electric field gradient at the nucleus, with the atoms at rest and no spin. η is that tensor's asymmetry, from 0 to 1, and near 1 the sign of C_Q means little. Q is 2.85783 for ²H, −25.58 for ¹⁷O, 772 for ¹¹⁵In, 107 for ⁷¹Ga and 122 for ⁶⁷Zn, in mb (Pyykkö, Mol. Phys. 116, 1328, 2018), the last good to 8%. The cores are frozen, so their polarisation is left out. The atoms described are any H, any hydroxyl's O, the nearest metal to any H on metal and, where electrons are trapped, the nearby metal or pair of metals whose spheres gain most s electrons in r²SCAN. Beside an H, those must also match the metals that hold the electrons in our DFT code. If that leaves no O or no metal, the most changed one is added, which is that within 4 Å whose 1s level the defect moves most, up or down. In, Ga and Zn count as bonded to O within 2.65, 2.35 and 2.5 Å, and to H within 2.45, 2.2 and 2.25, and H to O within 1.3.", "film's_making": "The film is modelled by 8 cubic, periodic and stoichiometric cells of 168 atoms, with no surface and no hydrogen of their own. A learned potential cooled each from a melt, at 10 K/ps from 1,900 to 700 K, in a swollen box that it then released, which left it less dense, with wider voids. r²SCAN relaxed the cells to zero pressure, though a cube keeps a shear stress of about 1 GPa, and aged them: it put a vacancy (neutral, and +2) or a proton at each O, or a hydride beside each metal atom, relaxed, undid that and relaxed again, and kept any form that was over 0.04 eV lower with no O–O or metal–metal bond. A wider search can still find lower ones. A sputtered or ALD film isn't made so, and its structure may differ.", "known_errors": "Against PySCF's r²SCAN with all electrons in 11 small molecules, the gradients at In, Ga and Zn were on average 10 to 12% too small with the usual potentials, and 2 to 4% with semicore ones, which free the next s and p shells. With either they were about 4% too small at O, and 3% too large at H. In four cells of amorphous InGaZnO₄, semicore potentials raised In's by 10%, Ga's by 9% and Zn's by 4%. No value here is corrected for that. In five defects' cells with the usual potentials, a cutoff of 600 eV or four k-points moved an element's in r²SCAN by under 1% on average. No larger cell was tried, and no second code has repeated a film.", "lab_check": "Against seven measured couplings of Zn, Ga and O in crystalline oxides and hydroxides, r²SCAN's median miss was 20%, which misses our bar of 15%, LAK's 20% and HSE06's 18%. r²SCAN's were 20 to 26% too small at three Ga, 43% at the one Zn, and up to 17% too large at three O. With semicore potentials, which we tried afterwards, its median miss was 18%. We found none at In or H, or in a film.", "series": "Quadrupole couplings: oxygen vacancies in amorphous InGaZnO₄ of low density (5.53 g/cm³)", "cell": {"name": "cell 8, site 127", "atoms_with_no_defect": "In24 Ga24 Zn24 O96", "side_Å": 13.19, "film's_density_g/cm³": 5.53}, "charge": "0", "metals_about_the_vacant_site_in_the_perfect_film": "In4", "atoms_within_4_Å_of_the_defect_or_described_below,_by_their_numbers_in_this_cell,_xyz_in_Å": "the vacant site: 0.00 0.00 0.00; In 19: 1.52 -0.85 -1.04; In 13: 1.48 0.89 1.11; In 8: -1.80 0.54 -1.64; In 23: -1.69 -0.50 1.81; O 91: 0.03 1.20 -2.38; O 120: -2.63 -0.52 -0.07; O 147: 0.07 0.60 2.72; O 83: -0.56 -2.30 1.89; O 157: 1.85 2.48 -0.46; O 126: 0.53 -2.00 -2.44; O 82: 3.16 -0.48 0.67; O 164: -2.22 1.54 1.93; Ga 32: 0.63 2.91 -1.80; O 108: 1.84 -2.99 -0.27; O 163: -1.57 -3.43 -0.67; O 79: 3.26 -0.13 -2.04; O 156: -2.23 -1.01 -2.97; In 7: 1.38 -3.16 1.89", "about_this_form": ["In r²SCAN this form's highest filled level lies 0.3 to 0.7 eV under the conduction edge. "], "nuclei": [{"nucleus": "¹⁷O of atom 91", "is": "the most changed O within 4 Å", "neighbours_(and_how_many_O_each_metal_has)": "Ga at 1.90 Å (4 O), Zn at 1.96 Å (5 O), In at 2.07 Å (4 O)", "from_the_defect_Å": 2.66, "in_the_perfect_film": "Ga at 1.86 Å (4 O), Zn at 1.91 Å (4 O), In at 2.10 Å (5 O)", "moved_from_there_Å": 0.12, "in_the_perfect_film_in_r²SCAN": {"C_Q_MHz": 4.34, "η": 0.02}, "C_Q_MHz": {"r²SCAN": 4.14, "LAK": 3.88, "HSE06": 4.41}, "η": {"r²SCAN": 0.52, "LAK": 0.5, "HSE06": 0.53}}, {"nucleus": "¹¹⁵In of atom 19", "is": "a metal with a share of the trapped electrons", "neighbours": "O at 2.06, 2.13, 2.29 and 2.40 Å; nearest metal In at 2.76 Å", "from_the_defect_Å": 2.03, "in_the_perfect_film": "O at 2.04, 2.11, 2.16, 2.21 and 2.21 Å; nearest metal In at 3.06 Å", "moved_from_there_Å": 0.15, "s_electrons_gained_in_r²SCAN": 0.11, "in_the_perfect_film_in_r²SCAN": {"C_Q_MHz": -227, "η": 0.92}, "C_Q_MHz": {"r²SCAN": 265, "LAK": 269, "HSE06": -282}, "η": {"r²SCAN": 0.98, "LAK": 0.96, "HSE06": 0.99}}, {"nucleus": "¹¹⁵In of atom 13", "is": "a metal with a share of the trapped electrons", "neighbours": "O at 2.13, 2.17, 2.21 and 2.27 Å; nearest metal In at 2.76 Å", "from_the_defect_Å": 2.05, "in_the_perfect_film": "O at 2.11, 2.11, 2.13, 2.15 and 2.18 Å; nearest metal In at 3.06 Å", "moved_from_there_Å": 0.21, "s_electrons_gained_in_r²SCAN": 0.11, "in_the_perfect_film_in_r²SCAN": {"C_Q_MHz": 246, "η": 0.26}, "C_Q_MHz": {"r²SCAN": 240, "LAK": 244, "HSE06": 253}, "η": {"r²SCAN": 0.84, "LAK": 0.89, "HSE06": 0.87}}], "other_atoms_within_4_Å": {"columns": "the atom (and its neighbours), its distance from the defect in Å, C_Q in MHz in the perfect film in r²SCAN, the same here in r²SCAN, LAK and HSE06, and η here in r²SCAN", "rows": ["In 8 (4 O, was 5 O) 2.49 -149 283 277 299 0.23", "In 23 (5 O, was 6 O) 2.52 -204 240 237 251 0.71", "O 120 (In2Zn, was In3Zn) 2.68 2.62 4.60 4.35 4.80 0.53", "O 147 (In3Zn) 2.79 -1.89 -1.68 -1.51 -1.63 0.60", "O 83 (In3Ga) 3.03 -2.26 -2.55 -2.34 -2.72 0.84", "O 157 (InGa2) 3.13 6.13 6.07 5.64 6.28 0.20", "O 126 (In2Zn) 3.20 5.14 4.91 4.43 5.21 0.25", "O 82 (In4) 3.26 3.26 -2.79 -2.65 -2.72 0.88", "O 164 (In3) 3.32 5.19 5.16 4.61 5.46 0.40", "Ga 32 (4 O) 3.47 -10.6 12.9 12.9 13.4 0.59", "O 108 (In3Ga) 3.52 -1.85 -1.96 -1.91 -1.97 0.70", "O 163 (In2Ga) 3.83 6.87 6.97 6.62 7.17 0.14", "O 79 (In2Ga) 3.84 5.39 5.35 4.91 5.60 0.01", "O 156 (In3Zn) 3.85 -1.03 0.82 0.78 0.91 0.43", "In 7 (6 O) 3.94 146 149 146 158 0.43"]}, "run_times": ["r²SCAN ground state, with core levels and field gradients, in VASP, 2 runs (167 to 168 atoms): 768 to 925 s each on 16 vCPUs (AMD EPYC).", "LAK ground state, with core levels and field gradients, in VASP (167 atoms): 989 s on 16 vCPUs (AMD EPYC).", "HSE06 ground state, with core levels and field gradients, in VASP (167 atoms): 3,474 s on 16 vCPUs (AMD EPYC)."]}